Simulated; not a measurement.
{"formula": "Ca3Ni8Sn", "space_group": "R3m", "property": "magnetocrystalline anisotropy and orbital moments", "method": {"name": "r²SCAN with spin–orbit coupling, in the projected form, by second variation, summed by tetrahedra, without the spins' canting", "program": "dft", "known_error": "On 20 ferromagnetic metals in our tests, given their measured structures and orders, it had the measured easy direction for 16 and the anisotropy constant within a factor of two for 10, but another order can reverse its sign. r²SCAN has no unique form for spins that can tilt. On 60 random magnets with small cells, in the DFT code but with smearing, older PAW data and coarser k-meshes, the spin–orbit part in its multicollinear form, which we trust less, differed from the projected form's by a median of 21%, and had the other sign for 6."}, "notes": ["The anisotropy is for 0 K, and includes the dipolar energy. We haven't tested the orbital moments against measurements.", "An element's sites are numbered as they come in the structure."], "caution": "Some of these results are doubtful; see the notes after them.", "structure": {"cell": {"a": 4.979, "c": 24.462}, "sites": [["Ca", "3a", 0, 0, 0], ["Ca", "3a", 0, 0, 0.1258], ["Ca", "3a", 0, 0, 0.501], ["Ni", "3a", 0, 0, 0.3126], ["Ni", "3a", 0, 0, 0.8124], ["Ni", "9b", 0.165, 0.835, 0.8985], ["Ni", "9b", 0.1696, 0.8304, 0.3939], ["Sn", "3a", 0, 0, 0.6248]], "relaxed_in": "r²SCAN", "starting_structure": "a calculated one from the Alexandria database"}, "values": {"anisotropy_constant_MJ_per_m3": 0.015, "anisotropy_energy_meV_per_magnetic_atom": 0.002, "easy_axis": "c", "direction_is_clear_of_the_k_point_error": false, "spin_magnetisation_T": 0.09, "orbital_moments_μB": {"spins along c": {"Ni1": 0.016, "Ni2": 0.014, "Ni3": 0.013, "Ni4": 0.018}, "spins along a": {"Ni1": 0.02, "Ni2": 0.013, "Ni3": 0.014, "Ni4": 0.018}}}, "ground_state": {"method": "r²SCAN", "program": "dft", "energy_above_hull_meV_per_atom": 93, "magnetic_order": "ferromagnetic", "kind_of_order_is_decided_in_this_method": false}, "notes_on_the_results": {"notes": ["Spin–orbit coupling is added to the collinear state by second variation. In r²SCAN the spin moments within atomic spheres are Ni1 0.23, Ni2 0.20, Ni3 0.20, Ni4 0.24 μB.", "The easy axis comes out as c. Spins at right angles to it, along a, cost 0.0020 meV per magnetic atom more, so K = 0.015 MJ/m³, to within about 0.056 from the k-points and how they are summed. K is too near its error, so which direction is easier isn't settled.", "In meV per magnetic atom, the energy along a less that along c is made of −0.0013 from spin–orbit coupling in second variation with smearing, +0.0033 from removing the smearing and +0.0000 from the dipolar fields between the atoms (without a sample's shape). Half the change in each element's spin–orbit energy is Ca +0.0002, Ni −0.0055, Sn +0.0039. That splits what two elements cause together equally between them, and would add up to the first part if second order were exact. The shares leave out what removing the smearing adds, so they are at best a rough guide to which element causes the anisotropy.", "Orbital moments are means over a site's atoms, projected on orthogonalised (Löwdin) atomic orbitals, in second variation, and positive where parallel to the atom's spin.", "The anisotropy field 2|K|/M would be 0.400 T and the hardness 1.48, but no field, magnetic hardness or energy product is given as a value, since K's sign isn't settled.", "The elements' parts nearly cancel, so second variation may be far off a self-consistent result.", "The dipolar part is summed over the spin density of the run without spin–orbit coupling. It leaves out each atom's field on itself, taking an atom to be all the points that lie nearest to it.", "In its projected form, r²SCAN sees the spin density only along the direction that is being tested, so a tilt of the spins away from that direction has no exchange field. Symmetry lets the spins cant when they lie along some of these directions. The projected form leaves out the energy of that canting, which can exceed the whole anisotropy, and reverse its sign.", "The finest k-mesh has 2,048 points. The directions' energies are summed on it by tetrahedra, which have no smearing but converge more slowly with the k-mesh. The density, the spin and orbital moments and the elements' shares have a Gaussian smearing of 0.1 eV. The PAW data and the cutoff, of 528 eV, are the defaults of the DFT code.", "The remaining notes are on the crystal's structure and ground state.", "The magnetic order is undecided, since the lowest states are too close to rank with confidence. DFT often gives a metal weak moments that the real one lacks, so this one's may not be real."]}, "run_times": {"this_property": ["r²SCAN single point (12 atoms, 256 k-points, spin-polarised): 43 s on 4 vCPUs (Intel Xeon).", "NumPy and SciPy, dipolar sum over the spin density: 7 s on 4 vCPUs (Intel Xeon).", "r²SCAN single point with force-theorem magnetic anisotropy, continued from the converged state (12 atoms, 256 k-points, 2,048-point k-mesh for the non-self-consistent bands, spin-polarised): 6.9 min on 4 vCPUs (Intel Xeon).", "Together these used 31 vCPU-minutes."]}}